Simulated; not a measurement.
{"formula": "C11H15BF2", "space_group": "P-1", "property": "band gap under pressure", "method": {"name": "r²SCAN+rVV10, from cells of slightly less and more volume with the shape and atoms relaxed, at 0 K", "program": "dft", "known_error": "In our tests of r²SCAN on nine mostly stiff crystals without moments, the gap's dE/d ln V was on average 1.0 eV from the measured one and its dE/dP 7 meV per GPa, though a soft crystal's error per GPa can be many times that."}, "notes": ["Its molecules, chains or layers are only weakly bound to one another, so the modulus, and any slope per GPa, is rough.", "The remaining notes are on the crystal's structure and ground state.", "In a crystal of molecules, the gap in r²SCAN+rVV10 was typically 35 to 45% narrower than by G₀W₀ in our tests."], "caution": "The crystal's structure or ground state is in some doubt; see the notes after the results.", "structure": {"cell": {"a": 5.672, "b": 8.977, "c": 10.57, "alpha": 67.92, "beta": 85.69, "gamma": 71.64}, "sites": [["C", "2i", 0.0739, 0.3942, 0.2219], ["C", "2i", 0.0764, 0.8954, 0.7133], ["C", "2i", 0.1003, 0.1365, 0.1873], ["C", "2i", 0.1117, 0.6331, 0.6846], ["C", "2i", 0.1684, 0.5422, 0.192], ["C", "2i", 0.1654, 0.0466, 0.6802], ["C", "2i", 0.1756, 0.2812, 0.1551], ["C", "2i", 0.1819, 0.7802, 0.6493], ["C", "2i", 0.2421, 0.5049, 0.6224], ["C", "2i", 0.3685, 0.3166, 0.0522], ["C", "2i", 0.3705, 0.814, 0.5432], ["H", "2i", 0.0896, 0.1175, 0.7456], ["H", "2i", 0.0844, 0.6464, 0.0967], ["H", "2i", 0.1163, 0.1334, 0.5739], ["H", "2i", 0.1321, 0.5922, 0.2731], ["H", "2i", 0.2271, 0.38, 0.6826], ["H", "2i", 0.1682, 0.5418, 0.5183], ["H", "2i", 0.305, 0.4469, 0.9788], ["H", "2i", 0.3343, 0.9492, 0.4875], ["H", "2i", 0.369, 0.5063, 0.1805], ["H", "2i", 0.3683, 0.0076, 0.6924], ["H", "2i", 0.4396, 0.4922, 0.6153], ["H", "2i", 0.3687, 0.7581, 0.468], ["H", "2i", 0.4134, 0.2343, -0.0056], ["H", "2i", 0.4401, 0.2367, 0.4107], ["H", "2i", 0.458, 0.6987, 0.8983], ["B", "2i", 0.2201, 0.007, 0.1187], ["F", "2i", 0.227, 0.0476, 0.9835], ["F", "2i", 0.328, 0.8437, 0.1909]], "relaxed_in": "r²SCAN+rVV10", "starting_structure": "a measured one from the Crystallography Open Database"}, "values": {"gap_slope_with_pressure_meV_per_GPa": -135, "gap_slope_with_log_volume_eV": 1.66, "least_direct_gap_slope_with_log_volume_eV": 1.17, "hydrostatic_bulk_modulus_GPa": 12.3}, "ground_state": {"method": "r²SCAN+rVV10", "program": "dft", "energy_above_hull_meV_per_atom": 67, "band_gap_eV": 3.46, "magnetic_order": "none"}, "notes_on_the_results": {"notes": ["With 2% less and more volume (steps of 0.02 in ln V), and the shape and atoms relaxed, the pressure changes by +0.27 and −0.22 GPa, which is a bulk modulus of 12.3 GPa. Each 1% of volume changes a by 0.39%, b by 0.30% and c by 0.24%, and the angles too.", "The r²SCAN+rVV10 gap changes by −33 meV when squeezed and by +33 meV when stretched, so dE/d ln V is 1.66 eV and dE/dP is −134.6 meV per GPa.", "The least direct gap changes by −23 meV when squeezed and by +24 meV when stretched, so its dE/d ln V is 1.17 eV and its dE/dP is −95.2 meV per GPa.", "The remaining notes are on the crystal's structure and ground state.", "Its volume ends 8% smaller and its cell's a ends 6% shorter than in the measured structure from which it began. The calculation leaves out thermal and zero-point expansion."]}, "run_times": {"this_property": ["r²SCAN+rVV10 relaxation in a fixed cell, 11 runs (58 atoms, 108 k-points): from 19 s (3 steps) to 1.9 min (4 steps) on 16 vCPUs, summing to 10 min.", "r²SCAN+rVV10 single point with band energies, 3 runs (58 atoms, 24 k-points, bands at 49 k-points): 14 to 19 s each on 16 vCPUs, summing to 48 s.", "Together these used 2.9 vCPU-hours."]}}